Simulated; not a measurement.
{"formula": "Ta2PdS6", "space_group": "C2/m", "property": "point defect", "of": {"defect": "F on S's site", "site": ["S", "4i", 0.3397, 0, 0.4592]}, "method": {"name": "HSE06 supercell at one k-point, with the atoms held where r²SCAN+rVV10 left them after a search in PBEsol, and corrected for its size", "program": "VASP 6.6.1, with our DFT code for the band gap and the permittivities, and pydefect 0.10.1 for the correction", "known_error": "Twenty donors' levels were 0.13 eV from measured ones on average, but the eight deeper than 0.1 eV were 0.3 off and the worst 1.2; those tests had no host whose gap r²SCAN closes."}, "notes": ["A shallow level's depth isn't the hybrid's own, since the model takes its mass and permittivity from the study in r²SCAN.", "The values leave out spin–orbit coupling."], "caution": "Some of these results are doubtful; see the notes after them.", "values": {"host_band_gap_eV": 0.3, "stable_charges": [1, 0], "transition_levels": [{"charges": "+1/0", "above_valence_band_eV": 0.29, "below_conduction_band_eV": 0.02, "kind": "shallow donor"}]}, "structure": {"cell": {"a": 11.893, "b": 3.278, "c": 9.992, "beta": 115.71}, "sites": [["Pd", "2a", 0, 0, 0], ["Ta", "4i", 0.3151, 0, 0.7059], ["S", "4i", 0.0128, 0, 0.241], ["S", "4i", 0.2172, 0, 0.1277], ["S", "4i", 0.3397, 0, 0.4592]], "relaxed_in": "r²SCAN+rVV10", "starting_structure": "a measured one from the Crystallography Open Database"}, "ground_state": {"method": "r²SCAN+rVV10", "program": "our DFT code", "energy_above_hull_meV_per_atom": 0, "magnetic_order": "none"}, "notes_on_the_results": {"notes": ["Charges from +1 to −1 were calculated, in a supercell of 54 atoms whose images lie 9.8 Å apart. There, at one mean-value k-point, away from Γ, VASP relaxed twelve defect structures with PBEsol, and then, with r²SCAN+rVV10, the best at each charge that the defect held. A relaxation stops, often at its first step in the second functional, once it is predicted to gain under 4 meV more in the first or 8 meV in the second, and that gain is counted. One that runs out of steps may have up to 50 meV left. The size correction (after Kumagai and Oba) uses a static permittivity of 6 to 62 by axis, from our DFT code's perturbation theory with r²SCAN. That functional gives this crystal next to no gap, so the permittivity is a rough one, from a coarse k-mesh that avoids the points of high symmetry, and with the response to a field in HSE06. Of three sites it is on the one that is lowest at a charge of +1, by 0.59 and 0.70 eV in PBEsol. Its other charges were started only there, and on another site its levels may differ.", "VASP then ran HSE06 on two of the defect's structures and on the perfect cell, with the atoms held. Those are the states that were stable in r²SCAN or might become so, and the hybrid hasn't tested any other charge. The valence-band top is the perfect cell's highest level, moved by r²SCAN's step from its k-point to the true top, and the gap of 0.3 eV is HSE06's by our DFT code.", "As the Fermi level rises through the gap, the defect's charge goes from +1 to 0. (+1/0) is shallow: no deeper state of its electron was found, and a hydrogen-like model with a calculated band mass of 0.39 free-electron masses binds it by roughly 0.018 eV. No negative state was found to be stable in the gap.", "Counting from the valence-band top, the study from r²SCAN+rVV10's energies, in the same gap, has (+1/0) shallow, about 0.018 eV from the conduction-band bottom by a hydrogen-like model.", "At a charge of +1, it has 3 Ta at 2.25 to 2.57 Å and 1 S at 2.78 Å, where S had 3 Ta at 2.48 to 2.60 Å and 1 S at 2.98 Å, and lies 0.4 Å off the site.", "In HSE06 some of the charge is in a band at a charge of 0, so that state is left out.", "This method can miss carriers that trap themselves on low-spin Co in its oxides, so it may miss one on Pd here, and a shallow level may in truth be deep. At a charge of −1 the extra electrons spread widely from each of the search's usual starting structures that settled in PBEsol, whose conduction band lies too low. A DX centre isn't ruled out.", "These further numbers aren't settled. A state at a charge of 0 isn't counted, since some of the charge is in a band. If it is counted, then by HSE06's own states, at +1 and 0, (+1/0) lies 0.29 eV inside the conduction band. The energy of so spread an electron depends on the cell. At its one k-point, the perfect crystal's lowest empty level lies 0.53 eV above the conduction-band bottom, and the electron gains up to 0.12 eV by exchange with itself.", "With so narrow a gap in r²SCAN the bands are far from parabolic, so the band mass is rough, and so is a shallow level's depth. Only the nearest neighbours are listed, so longer bonds may be left out.", "In r²SCAN+rVV10 the crystal's bands meet or nearly do, so its step to the valence-band top is rough.", "The remaining notes are on the crystal's structure and ground state.", "The ground state's bands, in r²SCAN+rVV10, touch or overlap only slightly, and that functional can close a real gap."]}, "run_times": {"this_property": ["Our DFT code, r²SCAN single point (9 atoms, 54 k-points): 6 s on 4 vCPUs (AMD EPYC).", "Our DFT code, r²SCAN single point (9 atoms, 525 k-points): 9 s on 16 vCPUs (AMD EPYC).", "Our DFT code, r²SCAN single point with band energies, 3 runs (9 atoms, 288 k-points): from 7 s (bands at 63 k-points) to 29 s (bands at 1,215 k-points) on 16 vCPUs, summing to 50 s.", "Our DFT code, r²SCAN single point with band energies (9 atoms, 288 k-points, bands at 25 k-points): 15 s on 4 vCPUs (AMD EPYC).", "Our DFT code, HSE06 single point with band energies, 3 runs (9 atoms, 108 k-points): from 2.1 min (bands at 6 k-points) to 2.4 min (bands at 11 k-points) on 16 vCPUs (AMD EPYC), summing to 6.8 min.", "Our DFT code, HSE06 single point (9 atoms, 108 k-points): 93 s on 16 vCPUs (AMD EPYC).", "Our DFT code, r²SCAN single point with band energies (9 atoms, 108 k-points, bands at 4 k-points): 9 s on 4 vCPUs (AMD EPYC).", "Our DFT code, r²SCAN DFPT permittivity and Born charges with their ground state, stopped by an error (9 atoms, 54 k-points): 70 s on 16 vCPUs (AMD EPYC).", "Our DFT code, HSE06 DFPT permittivity and Born charges with their ground state (9 atoms, 54 k-points): 29 min on 16 vCPUs (AMD EPYC).", "Our DFT code, r²SCAN DFPT Γ-point phonons with their ground state (9 atoms, 54 k-points): 3.5 min on 16 vCPUs (AMD EPYC).", "pydefect, finite-size charge corrections, 12 runs: 2 to 3 s each on 4 vCPUs, summing to 28 s.", "Its runs, timed or not, include those on the perfect crystal, and the semilocal search for the defect's structures."]}}